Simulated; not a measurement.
{"formula": "Rh3PtGa", "space_group": "C2/c", "property": "electric field gradients and quadrupole couplings", "method": {"name": "r²SCAN", "program": "dft", "known_error": "These runs use's own PAW data, which differ from the ground state's."}, "notes": ["The gradients are for atoms at rest. Vzz is the tensor's principal value of largest size. A coupling is the size of eQVzz/h, for the isotope's tabulated quadrupole moment Q (Stone, IAEA, INDC(NDS)-0833, 2021). A site's number counts its element's sites in the structure's order.", "Spin–orbit coupling is left out, which can move the gradients at and beside Pt. In our tests it moved some heavy elements' by next to nothing, and Bi's in Bi₂Se₃ by over half.", "We haven't compared a gradient at Pt with measurement, so the known error doesn't cover it."], "caution": "Some of these results are doubtful; see the notes after them.", "structure": {"cell": {"a": 4.645, "b": 13.614, "c": 4.68, "beta": 107.92}, "sites": [["Rh", "4e", 0, 0.0512, 0.25], ["Rh", "4e", 0, 0.2485, 0.25], ["Rh", "4e", 0, 0.4476, 0.25], ["Pt", "4e", 0, 0.8505, 0.25], ["Ga", "4e", 0, 0.6482, 0.25]], "relaxed_in": "r²SCAN", "starting_structure": "a calculated one from the Alexandria database"}, "values": {"sites": {"Rh1": {"Vzz_1e21_V_per_m2": 1.93, "asymmetry": 0.32}, "Rh2": {"Vzz_1e21_V_per_m2": -2.3, "asymmetry": 0.31}, "Rh3": {"Vzz_1e21_V_per_m2": 3.62, "asymmetry": 0.7}, "Pt": {"Vzz_1e21_V_per_m2": -5.36, "asymmetry": 0.41, "Vzz_axis": "at 58° to its shortest bond (to Rh)"}, "Ga": {"Vzz_1e21_V_per_m2": -1.77, "asymmetry": 0.76, "isotope": "69Ga", "quadrupole_coupling_size_MHz": 7.31, "highest_NQR_line_MHz": 3.99}}}, "ground_state": {"method": "r²SCAN", "program": "dft", "energy_above_hull_meV_per_atom": 46, "magnetic_order": "none"}, "notes_on_the_results": {"notes": ["By Löwdin's projections in the DFT code, Pt's d orbitals hold 8.84 electrons, and dxy + dx²−y² − (dxz + dyz)/2 − dz² is +0.02, with z along the axis of Vzz. These counts move charge from anions to cations, so they compare only between sites with like neighbours, and to about 0.03 electron. A positive imbalance makes Vzz more positive, but uneven p orbitals, which aren't counted, often outweigh it.", "The gradient at Pt is what is left of large parts that cancel.", "At Rh1, Rh2, Rh3 and Ga, a coarser mesh of k-points may change the gradient by up to a quarter, or by 0.04 × 10²¹ V/m² where it is small."]}, "run_times": {"this_property": ["r²SCAN single point with electric field gradients (10 atoms, 2,700 k-points): 78 s on 16 vCPUs (Intel Xeon).", "r²SCAN single point with electric field gradients on a coarser k-mesh as a check (10 atoms, 1,512 k-points): 84 s on 16 vCPUs (Intel Xeon).", "r²SCAN single point (10 atoms, 675 k-points): 16 s on 16 vCPUs (AMD EPYC).", "Together these used 47 vCPU-minutes."]}}